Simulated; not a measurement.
{"formula": "Y11Ir4In9", "space_group": "Cmmm", "property": "Mössbauer parameters", "of": {"nucleus": "193Ir"}, "method": {"name": "r²SCAN", "program": "dft", "known_error": "These runs use's own PAW data, which differ from the ground state's."}, "notes": ["Spin–orbit coupling is left out, which can move the gradients at and beside Ir and In. In our tests it moved some heavy elements' by next to nothing, and Bi's in Bi₂Se₃ by over half."], "structure": {"cell": {"a": 14.545, "b": 21.767, "c": 3.693}, "sites": [["Y", "2a", 0, 0, 0], ["Y", "4g", 0.3118, 0, 0], ["Y", "4i", 0, 0.1633, 0], ["Y", "4i", 0, 0.3753, 0], ["Y", "8p", 0.2463, 0.1689, 0], ["Ir", "8q", 0.1541, 0.3982, 0.5], ["In", "2c", 0.5, 0, 0.5], ["In", "8q", 0.1041, 0.2645, 0.5], ["In", "8q", 0.1464, 0.0709, 0.5]], "relaxed_in": "r²SCAN", "starting_structure": "a calculated one from the Alexandria database"}, "values": {"sites": {"Ir": {"isomer_shift_mm_per_s": 1.58, "quadrupole_splitting_mm_per_s": 5.79, "Vzz_1e21_V_per_m2": 36.4, "asymmetry": 0.44, "Vzz_axis": "along c"}}}, "ground_state": {"method": "r²SCAN", "program": "dft", "energy_above_hull_meV_per_atom": 0, "magnetic_order": "none"}, "notes_on_the_results": {"notes": ["The parameters are for atoms at rest. Velocities are for the γ ray of 73 keV. The splitting has the sign of eQVzz, for the ground level's tabulated quadrupole moment Q of +751 mb (Stone, IAEA, INDC(NDS)-0833, 2021).", "By Löwdin's projections in the DFT code, Ir's d orbitals hold 8.16 electrons, and dxy + dx²−y² − (dxz + dyz)/2 − dz² is +0.03, with z along the axis of Vzz. These counts move charge from anions to cations, so they compare only between sites with like neighbours, and to about 0.03 electron. A positive imbalance makes Vzz more positive, but uneven p orbitals, which aren't counted, often outweigh it.", "The isomer shift is against Ir metal, from the density at the nucleus by a straight line that is fitted to the measured shifts of 7 sites. So few sites make the known error itself unsure, and five of them are complex ions, which we calculated in salts of our own choice."]}, "run_times": {"this_property": ["r²SCAN single point with electric field gradients (24 atoms, 330 k-points): 40 s on 16 vCPUs (Intel Xeon).", "r²SCAN single point with electric field gradients on a coarser k-mesh as a check (24 atoms, 168 k-points): 2.4 min on 4 vCPUs (Intel Xeon).", "r²SCAN single point (24 atoms, 168 k-points): 35 s on 16 vCPUs (AMD EPYC).", "Together these used 30 vCPU-minutes."]}}